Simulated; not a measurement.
{"material": "amorphous Ge₅₉Ti₄₁ oxide", "family": "optical oxide films and glasses", "design": {"base": "Ti", "second": "Ge", "second_percent": 59, "third": null, "third_percent": 0, "fourth": null, "fourth_percent": 0}, "nominal_atomic_percent": {"Ge": 19.67, "O": 66.67, "Ti": 13.67}, "method": "One cell of this glass, which learned potentials quenched from the melt and DFT then relaxed. One cell's values scatter about the glass's. Springs kept the hot anions from pairing. So fast a quench leaves more disorder than a real glass has, and the composition may really crystallise or unmix. VASP then calculated the cells in r²SCAN+rVV10 at one k-point, without spin. A cell counts as relaxed if no force is over 0.15 eV/Å. A learned potential proposes how the ions follow a strain or a field, and directions in which it slides are pinned. That can leave one cell's modulus a fifth too high. The moduli are Voigt's averages, an upper bound. Neighbours are counted within 1.32 times the cation's usual distance to its three nearest anions, and their means are over the cations. The mean bond length averages each kind of bond's median. The formation energy is from the elements' crystals and molecules, whose runs had their own cutoff and k-meshes, with no correction. The electrons' responses are plain r²SCAN's. The spectrum is of independent electrons on a finer mesh, with the empty bands raised by HSE06's shift. Tauc's line is fitted where α is 30,000 to 200,000 per cm, and no gap is given where it ends well below the cells' lowest transitions. The index is at 633 nm, from ε∞ in a finite field, with that spectrum's dispersion.", "check_against_measurements": {"summary": "Against measurements on dense films and bulk glasses of oxides and oxynitrides, this method's mean error, and its root-mean-square error in a change, were: density 1% low and 5% (45 cases); Young's modulus 18% low and 21% (29 cases); index 1% high and 3% (34 cases); dielectric constant κ 3% low and 37% (76 cases); Tauc gap 13% low and 23% (31 cases, and 1 with no value). Over amorphous materials of all sorts, they were 1% high and 2% for 50 bond lengths, and 1% high and 13% for 53 coordination numbers. No formation energy or thermal conductivity was compared.", "properties": {"density": {"bar": "met", "least_change_taken_as_resolved": "12%"}, "Young's modulus": {"bar": "missed, with an error in a change of 21% (23% among films), against a bar of 11% and 64% for predicting no change", "least_change_taken_as_resolved": "26%"}, "refractive index": {"bar": "missed, with an error in a change of 4.1% among films, against a bar of 3.5% and 19% for predicting no change", "least_change_taken_as_resolved": "7%"}, "dielectric constant κ": {"bar": "missed, with an error in a change of 37% (45% among films), against a bar of 15% and 90% for predicting no change", "least_change_taken_as_resolved": "57%"}, "Tauc gap": {"bar": "missed, with an error in a change of 23%, against a bar of 9% and 39% for predicting no change", "least_change_taken_as_resolved": "26%"}, "mean bond length": {"bar": "missed, with an error in a change of 2.7% among films, against a bar of 2% and 22% for predicting no change", "least_change_taken_as_resolved": "4%"}, "mean coordination number": {"bar": "missed, with an error in a change of 13% (15% among films), against a bar of 10% and 69% for predicting no change", "least_change_taken_as_resolved": "17%"}}}, "atoms_in_the_cell": {"Ge": 20, "O": 68, "Ti": 14}, "density_g_per_cm3": 3.504, "youngs_modulus_gpa": 51.963, "mean_coordination": 4.441, "mean_bond_length_angstrom": 1.794, "formation_energy_ev_per_atom": -2.346, "static_dielectric_constant": 8.541, "refractive_index": 1.823, "tauc_gap_ev": 4.854, "bulk_modulus_gpa": 32.201, "shear_modulus_gpa": 21.105, "electronic_dielectric_constant": 3.21, "hse06_gap_between_levels_at_gamma_ev": 4.742, "failures": [], "structure_from_the_learned_potential": {"cubic_cell_side_angstrom": 11.549, "positions_angstrom": {"Ge": [[0.457, 7.226, 1.084], [2.603, 7.083, 7.486], [11.331, 6.064, 8.435], [0.462, 8.144, 3.955], [6.955, 7.08, 0.805], [3.836, 1.144, 6.707], [11.285, 4.814, 3.265], [4.766, 5.501, 5.813], [4.852, 5.127, 2.446], [3.215, 0.733, 3.801], [9.69, 2.732, 4.694], [9.783, 6.412, 5.616], [0.021, 3.336, 0.633], [3.308, 10.023, 8.521], [0.121, 9.971, 8.71], [6.291, 9.911, 8.309], [2.627, 5.282, 0.439], [11.488, 1.316, 9.9], [8.402, 0.192, 3.543], [7.972, 9.857, 1.096]], "O": [[5.039, 1.226, 0.014], [10.99, 6.699, 4.312], [8.34, 6.686, 11.263], [9.052, 2.791, 6.318], [10.38, 5.491, 7.003], [1.473, 1.857, 9.225], [0.622, 4.636, 8.968], [8.073, 6.211, 5.528], [10.291, 2.001, 8.834], [7.387, 8.628, 7.879], [11.263, 1.97, 4.686], [3.094, 5.851, 6.347], [3.236, 6.919, 9.079], [2.551, 2.342, 6.553], [5.604, 6.993, 6.192], [5.715, 7.545, 11.22], [8.855, 4.231, 8.849], [0.847, 7.19, 7.64], [3.754, 11.447, 9.502], [10.344, 4.192, 11.3], [6.357, 10.483, 0.915], [4.926, 1.727, 7.913], [9.838, 4.491, 4.293], [3.375, 3.942, 8.608], [2.384, 2.227, 3.83], [5.408, 4.121, 6.652], [11.217, 11.174, 9.871], [1.631, 6.658, 11.497], [1.067, 4.532, 4.365], [7.51, 4.164, 11.476], [3.229, 5.691, 2.043], [5.072, 3.627, 1.595], [4.081, 0.256, 2.418], [11.26, 5.835, 1.839], [4.824, 9.109, 8.886], [3.073, 8.732, 7.093], [5.775, 5.492, 8.967], [0.311, 3.278, 6.869], [11.446, 1.702, 0.042], [10.485, 8.756, 9.042], [7.045, 9.053, 4.979], [4.8, 4.989, 4.165], [10.999, 9.527, 4.219], [1.751, 9.562, 9.19], [9.548, 8.166, 6.136], [4.385, 9.564, 4.616], [5.945, 10.762, 6.778], [7.009, 1.733, 1.401], [10.85, 8.225, 0.296], [11.206, 3.295, 2.324], [8.684, 1.913, 3.553], [5.863, 2.788, 9.898], [3.08, 11.083, 6.998], [6.647, 11.501, 3.561], [6.58, 11.257, 9.389], [8.998, 11.142, 5.102], [11.379, 10.379, 7.011], [1.14, 8.17, 2.371], [7.708, 8.291, 1.832], [2.101, 11.052, 4.405], [6.269, 6.082, 2.057], [8.981, 10.862, 2.14], [4.501, 0.813, 5.101], [4.079, 5.236, 11.047], [10.163, 6.383, 9.686], [1.686, 3.826, 0.335], [8.595, 9.53, 11.051], [1.805, 8.218, 5.013]], "Ti": [[5.143, 3.794, 8.443], [5.913, 10.459, 4.991], [1.218, 2.877, 5.116], [5.225, 0.897, 9.719], [7.242, 7.742, 6.201], [10.148, 9.876, 5.742], [5.708, 0.454, 1.571], [4.772, 6.548, 9.974], [2.799, 9.704, 5.414], [9.646, 8.12, 10.531], [10.032, 3.377, 7.713], [8.906, 4.898, 10.534], [6.2, 2.959, 0.312], [1.704, 3.294, 8.193]]}}, "structure_relaxed_by_dft": {"cubic_cell_side_angstrom": 11.502, "positions_angstrom": {"Ge": [[0.507, 7.257, 1.029], [2.578, 7.03, 7.436], [11.253, 6.05, 8.371], [0.458, 8.142, 3.915], [6.934, 7.067, 0.817], [3.828, 1.134, 6.701], [11.292, 4.873, 3.26], [4.757, 5.452, 5.805], [4.829, 5.102, 2.445], [3.185, 0.743, 3.792], [9.638, 2.755, 4.687], [9.7, 6.275, 5.502], [0.045, 3.347, 0.649], [3.302, 9.941, 8.494], [0.105, 9.914, 8.644], [6.283, 9.835, 8.305], [2.646, 5.289, 0.414], [11.433, 1.294, 9.899], [8.358, 0.226, 3.516], [7.949, 9.832, 1.077]], "O": [[5.001, 1.228, 0.021], [10.955, 6.664, 4.221], [8.311, 6.663, 11.221], [9.001, 2.794, 6.31], [10.302, 5.441, 6.955], [1.464, 1.824, 9.195], [0.576, 4.603, 8.911], [7.971, 6.133, 5.464], [10.233, 1.995, 8.843], [7.406, 8.577, 7.855], [11.205, 1.98, 4.656], [3.071, 5.776, 6.317], [3.196, 6.853, 9.034], [2.543, 2.336, 6.545], [5.557, 6.967, 6.196], [5.722, 7.574, 11.173], [8.779, 4.217, 8.82], [0.821, 7.16, 7.562], [3.782, 11.356, 9.476], [10.297, 4.165, 11.253], [6.312, 10.419, 0.9], [4.929, 1.711, 7.901], [9.807, 4.535, 4.294], [3.364, 3.913, 8.628], [2.38, 2.253, 3.81], [5.398, 4.074, 6.655], [11.145, 11.103, 9.828], [1.702, 6.702, 11.405], [1.079, 4.544, 4.408], [7.468, 4.168, 11.472], [3.198, 5.663, 2.052], [5.033, 3.593, 1.596], [4.031, 0.24, 2.402], [11.343, 5.811, 1.768], [4.82, 9.004, 8.883], [3.084, 8.678, 7.057], [5.774, 5.507, 8.935], [0.294, 3.228, 6.851], [11.419, 1.69, 0.089], [10.411, 8.694, 8.94], [7.023, 9.006, 4.967], [4.811, 4.918, 4.164], [10.913, 9.499, 4.185], [1.729, 9.5, 9.148], [9.488, 8.058, 6.046], [4.358, 9.53, 4.585], [5.879, 10.674, 6.776], [6.987, 1.703, 1.415], [10.808, 8.216, 0.253], [11.185, 3.334, 2.347], [8.618, 1.955, 3.539], [5.885, 2.772, 9.866], [3.05, 11.034, 6.988], [6.603, 11.454, 3.533], [6.589, 11.201, 9.365], [8.924, 11.106, 5.08], [11.32, 10.317, 6.943], [1.151, 8.215, 2.335], [7.719, 8.27, 1.846], [2.063, 11.031, 4.424], [6.247, 6.066, 2.069], [8.952, 10.866, 2.102], [4.486, 0.805, 5.085], [4.133, 5.258, 11.019], [10.104, 6.352, 9.642], [1.699, 3.835, 0.269], [8.541, 9.504, 10.971], [1.777, 8.185, 5.009]], "Ti": [[5.139, 3.797, 8.454], [5.884, 10.408, 4.976], [1.212, 2.875, 5.113], [5.232, 0.882, 9.692], [7.221, 7.684, 6.179], [10.049, 9.799, 5.712], [5.664, 0.433, 1.568], [4.769, 6.588, 9.918], [2.777, 9.675, 5.4], [9.587, 8.091, 10.455], [9.99, 3.368, 7.708], [8.858, 4.875, 10.5], [6.185, 2.94, 0.332], [1.701, 3.271, 8.177]]}}, "run_times": ["melt and quench on the learned potential PET-MAD-S 1.6 (with VASP's single points, to correct its pressure), 6 runs (99 to 102 atoms): 7,700 to 10,355 s each on 4 vCPUs (AMD EPYC).", "r²SCAN+rVV10 relaxation in VASP, 6 runs (99 to 102 atoms): 899 to 3,751 s each on 16 vCPUs (AMD EPYC, Intel Xeon).", "r²SCAN response to a field in VASP, 4 runs (102 atoms): 1,910 to 3,862 s each on 16 vCPUs (AMD EPYC).", "r²SCAN+rVV10 force constants in VASP, 4 runs (102 atoms): 1,395 to 1,900 s each on 16 vCPUs (AMD EPYC).", "r²SCAN+rVV10 elastic constants in VASP, 6 runs (99 to 102 atoms): 1,577 to 3,533 s each on 16 vCPUs (AMD EPYC, Intel Xeon).", "HSE06 levels in VASP, 4 runs (102 atoms): 337 to 503 s each on 16 vCPUs (AMD EPYC, Intel Xeon).", "r²SCAN optical spectrum in VASP, 4 runs (102 atoms): 819 to 1,190 s each on 16 vCPUs (AMD EPYC)."]}